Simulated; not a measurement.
{"material": "amorphous Nb₀.₇Y₀.₃O₂.₂ on InGaAs₂", "family": "amorphous insulators on silicon, germanium and other cubic channels", "design": {"channel": "InGaAs2", "host": "Nb", "guest": "Y", "share": 0.3, "nitrogen": 0}, "what": "one periodic stack of amorphous Nb₀.₇Y₀.₃O₂.₂ and InGaAs₂(001), with two interfaces", "formula": "Ga24In24Nb28Y12As40O100", "method": "A stack is periodic, with two abrupt interfaces on InGaAs₂(001), and has no native oxide, interlayer, hydrogen or fixed charge. Both of the channel's faces end in Ga and In. The insulator has just enough extra anions to take the electrons of the faces' cut bonds. The channel is an unstrained, ordered cell of eight atoms, and not a random alloy. The insulator was melted and quenched between the faces by the learned potential PET-MAD, with every mass set to 25 u, under restraints that keep the channel whole, its back bonds free of anions, the anions apart and the film unpolarised. Then r²SCAN relaxed it for up to about eight steps at one k-point, with the channel's inner planes held, and lined up the two sides by the potentials at their atoms. The insulator's edges are medians over 6 cells of the glass alone, which PET-MAD quenched and r²SCAN relaxed. They are from PBE0 with 1/ε∞ of exact exchange, in one snapshot of PET-MAD's zero-point and 300 K vibrations. The channel's edges are HSE06's at r²SCAN's lattice, with the valence edge raised as spin–orbit coupling raises r²SCAN's. The code is our DFT code, but for the channel's lattice and spin–orbit shift and the glass's ε∞, which are VASP's.", "check_against_measurements": {"summary": "This method failed its check, against internal photoemission from one group on 12 channels and photoemission from seven groups on silicon. Between channels, a change in the insulator's conduction edge over the channel's valence edge was 0.68 eV off (root mean square), where 0.5 was allowed and predicting no change gives 0.70. A change of insulator was 0.69 eV off for electrons, against 0.64, and 0.87 for holes, against 0.92. Without silica, both were about twice as far off as predicting no change. Against internal photoemission, the conduction edges of insulators other than silica lay 0.5 eV too low on silicon, on average, and 0.5 eV too high on germanium. Barriers for holes were 0.7 eV too high on average, and Al₂O₃'s and HfO₂'s on silicon 0.9 to 2.3 eV too high. Nine of the alloy channels weren't compared, SiGe among them. The channel's gap, which the barrier for electrons subtracts, is unchecked, as are the density, the permittivity and the bonds.", "properties": {}}, "caveats": ["The potential feels no long-range field, and it sets where the ions near the interface end up, and so the interface's dipole. Melting eight pairs again in r²SCAN moved their mean barriers by up to 0.7 eV, and the standard errors leave that out.", "A stack has a gap if r²SCAN gives it over 0.3 eV at its one k-point. The others are averaged in, and the mean is unsound if they are the majority.", "By our own rule, a cell is partly crystallised if its cations' strongest Bragg peak is over half a perfect crystal's. Glassy ones have 0.15 to 0.4 of it, and some lie between.", "The hybrid's gaps of these glasses can miss those of real films by about 2 eV either way. Silica's is 9.9 eV against a measured 8.9 (Afanas'ev and Stesmans, 2000)."], "this_stack": {"electron_barrier_ev": 1.83, "hole_barrier_ev": 3.02, "r2scan_gap_at_one_k_point_ev": 1.49}, "mean_of_all_stacks": {"electron_barrier_ev": 1.833, "hole_barrier_ev": 3.016, "percent_with_a_gap": 100.0}, "partly_crystallised": false, "strongest_bragg_peak_of_the_cations": 0.167, "mean_atom_of_the_channel_faces": {"bonds_to_insulator_anions": 2.188, "bonds_to_insulator_cations": 0.0, "bonds_along_the_face": 0.0, "share_with_under_four_bonds": 0.0}, "largest_force_left_ev_angstrom": 0.218, "quench_ps": 13.8, "structure_from_learned_potential": {"lattice_angstrom": [[11.782, 0.0, 0.0], [0.0, 11.782, 0.0], [0.0, 0.0, 33.033]], "sites_fractional": [["Ga", 0.9636, 0.9845, 0.444], ["In", 0.2773, 0.2849, 0.4439], ["Ga", 0.9694, 0.5112, 0.4357], ["In", 0.2718, 0.7664, 0.4469], ["Ga", 0.4757, 0.9785, 0.4425], ["In", 0.757, 0.2797, 0.4403], ["Ga", 0.4759, 0.4971, 0.462], ["In", 0.7657, 0.768, 0.4477], ["As", 0.1067, 0.3796, 0.4029], ["As", 0.3838, 0.1299, 0.4013], ["As", 0.1096, 0.8737, 0.4052], ["As", 0.389, 0.6222, 0.4045], ["As", 0.5971, 0.382, 0.4016], ["As", 0.8796, 0.131, 0.4008], ["As", 0.6092, 0.8658, 0.4023], ["As", 0.867, 0.6396, 0.3933], ["Ga", 0.002, 0.2513, 0.3564], ["In", 0.246, 0.0004, 0.3584], ["Ga", 0.0026, 0.7532, 0.3554], ["In", 0.249, 0.5027, 0.3585], ["Ga", 0.5022, 0.2487, 0.3561], ["In", 0.7439, 0.9975, 0.3575], ["Ga", 0.4974, 0.7438, 0.3568], ["In", 0.7387, 0.4923, 0.3555], ["As", 0.1151, 0.125, 0.3121], ["As", 0.385, 0.375, 0.3121], ["As", 0.1151, 0.625, 0.3121], ["As", 0.385, 0.875, 0.3121], ["As", 0.6151, 0.125, 0.3121], ["As", 0.885, 0.375, 0.3121], ["As", 0.6151, 0.625, 0.3121], ["As", 0.885, 0.875, 0.3121], ["Ga", 0.0, 0.0, 0.2675], ["In", 0.25, 0.25, 0.2675], ["Ga", 0.0, 0.5, 0.2675], ["In", 0.25, 0.75, 0.2675], ["Ga", 0.5, 0.0, 0.2675], ["In", 0.75, 0.25, 0.2675], ["Ga", 0.5, 0.5, 0.2675], ["In", 0.75, 0.75, 0.2675], ["As", 0.1151, 0.375, 0.2229], ["As", 0.385, 0.125, 0.2229], ["As", 0.1151, 0.875, 0.2229], ["As", 0.385, 0.625, 0.2229], ["As", 0.6151, 0.375, 0.2229], ["As", 0.885, 0.125, 0.2229], ["As", 0.6151, 0.875, 0.2229], ["As", 0.885, 0.625, 0.2229], ["Ga", 0.0, 0.25, 0.1783], ["In", 0.25, 0.0, 0.1783], ["Ga", 0.0, 0.75, 0.1783], ["In", 0.25, 0.5, 0.1783], ["Ga", 0.5, 0.25, 0.1783], ["In", 0.75, 0.0, 0.1783], ["Ga", 0.5, 0.75, 0.1783], ["In", 0.75, 0.5, 0.1783], ["As", 0.1151, 0.125, 0.1337], ["As", 0.385, 0.375, 0.1337], ["As", 0.1151, 0.625, 0.1337], ["As", 0.385, 0.875, 0.1337], ["As", 0.6151, 0.125, 0.1337], ["As", 0.885, 0.375, 0.1337], ["As", 0.6151, 0.625, 0.1337], ["As", 0.885, 0.875, 0.1337], ["Ga", 0.0004, 0.0059, 0.0894], ["In", 0.2452, 0.2556, 0.0854], ["Ga", 0.9956, 0.4986, 0.0864], ["In", 0.2482, 0.7492, 0.0912], ["Ga", 0.5073, 0.9952, 0.0919], ["In", 0.7527, 0.2531, 0.0845], ["Ga", 0.5015, 0.4909, 0.0886], ["In", 0.7559, 0.7464, 0.0898], ["As", 0.1205, 0.3981, 0.0366], ["As", 0.3905, 0.1109, 0.0478], ["As", 0.1142, 0.8776, 0.0491], ["As", 0.3806, 0.6193, 0.0484], ["As", 0.6108, 0.376, 0.0373], ["As", 0.8988, 0.1302, 0.0388], ["As", 0.6397, 0.891, 0.0477], ["As", 0.8745, 0.6215, 0.04], ["Ga", 0.0111, 0.2646, 0.9925], ["In", 0.2828, 0.9586, 0.0054], ["Ga", 0.9959, 0.7609, 0.0037], ["In", 0.2394, 0.5612, 0.988], ["Ga", 0.5264, 0.1994, 0.0009], ["In", 0.7834, 0.9911, 0.9917], ["Ga", 0.506, 0.7601, 0.0188], ["In", 0.6908, 0.5588, 0.9942], ["O", 0.6329, 0.0144, 0.7667], ["O", 0.9118, 0.2964, 0.9475], ["O", 0.81, 0.2658, 0.7844], ["O", 0.1178, 0.694, 0.9759], ["O", 0.968, 0.975, 0.6869], ["O", 0.2275, 0.7297, 0.5098], ["O", 0.8433, 0.3948, 0.8644], ["Nb", 0.7501, 0.5022, 0.5074], ["O", 0.4164, 0.3642, 0.7076], ["O", 0.5207, 0.4763, 0.6423], ["O", 0.8639, 0.8934, 0.4733], ["O", 0.3495, 0.8349, 0.9003], ["Nb", 0.0871, 0.6547, 0.5214], ["O", 0.1727, 0.0025, 0.5386], ["O", 0.0039, 0.6117, 0.5711], ["O", 0.6277, 0.581, 0.5691], ["Nb", 0.4167, 0.7865, 0.7769], ["O", 0.1146, 0.0378, 0.6264], ["O", 0.8266, 0.0333, 0.9307], ["O", 0.9444, 0.0652, 0.5707], ["O", 0.633, 0.083, 0.5664], ["Nb", 0.828, 0.5365, 0.7076], ["Nb", 0.5963, 0.144, 0.5182], ["Y", 0.4293, 0.818, 0.6737], ["O", 0.8066, 0.1226, 0.8551], ["O", 0.6207, 0.516, 0.8343], ["Y", 0.6603, 0.0781, 0.9077], ["O", 0.3578, 0.409, 0.4725], ["Nb", 0.1008, 0.1356, 0.5242], ["O", 0.1803, 0.5121, 0.7285], ["Nb", 0.4855, 0.5647, 0.8524], ["O", 0.5735, 0.2253, 0.6662], ["O", 0.2426, 0.4247, 0.9457], ["O", 0.0227, 0.621, 0.4721], ["O", 0.0581, 0.394, 0.6093], ["O", 0.3991, 0.0322, 0.5773], ["O", 0.5769, 0.8979, 0.9193], ["Y", 0.9714, 0.1439, 0.9002], ["Nb", 0.2351, 0.3796, 0.709], ["Y", 0.1354, 0.2299, 0.6279], ["O", 0.1218, 0.2047, 0.9543], ["Nb", 0.9912, 0.9492, 0.7439], ["Y", 0.3212, 0.8948, 0.539], ["Nb", 0.6917, 0.9206, 0.8156], ["O", 0.445, 0.201, 0.5218], ["O", 0.1784, 0.1813, 0.4807], ["O", 0.8629, 0.9877, 0.782], ["O", 0.4077, 0.437, 0.8723], ["Nb", 0.9245, 0.0191, 0.629], ["O", 0.6103, 0.4527, 0.4909], ["Nb", 0.17, 0.8888, 0.6365], ["Nb", 0.4763, 0.7865, 0.9299], ["O", 0.4086, 0.4185, 0.7929], ["Nb", 0.4987, 0.3321, 0.7585], ["O", 0.8435, 0.4482, 0.5498], ["O", 0.5012, 0.7752, 0.7311], ["O", 0.412, 0.9456, 0.7887], ["O", 0.014, 0.2761, 0.5384], ["O", 0.1901, 0.9193, 0.9544], ["Nb", 0.8798, 0.1444, 0.8068], ["Y", 0.9237, 0.8664, 0.9049], ["Nb", 0.4619, 0.3149, 0.6487], ["O", 0.2648, 0.8304, 0.5982], ["O", 0.7728, 0.8922, 0.5493], ["O", 0.1215, 0.491, 0.5268], ["O", 0.2791, 0.761, 0.7539], ["O", 0.5879, 0.0277, 0.8422], ["Y", 0.1424, 0.6903, 0.7143], ["O", 0.3065, 0.6611, 0.6706], ["Nb", 0.3791, 0.5666, 0.6349], ["O", 0.4814, 0.3007, 0.5915], ["O", 0.9472, 0.6213, 0.6889], ["O", 0.7586, 0.6526, 0.4959], ["Y", 0.6357, 0.9176, 0.5988], ["O", 0.5031, 0.6883, 0.6303], ["Nb", 0.3555, 0.3074, 0.8386], ["O", 0.3582, 0.5881, 0.5786], ["O", 0.0161, 0.1823, 0.832], ["Y", 0.9295, 0.693, 0.6243], ["Y", 0.7595, 0.4329, 0.8051], ["Nb", 0.2681, 0.2747, 0.9419], ["O", 0.9538, 0.8739, 0.6033], ["O", 0.0321, 0.9922, 0.8878], ["O", 0.6033, 0.803, 0.8061], ["O", 0.7319, 0.7467, 0.6225], ["O", 0.1253, 0.9927, 0.7649], ["O", 0.3972, 0.2426, 0.9706], ["Nb", 0.0065, 0.4246, 0.5596], ["Y", 0.6256, 0.0713, 0.6995], ["O", 0.6765, 0.2687, 0.9102], ["O", 0.2193, 0.2157, 0.5655], ["O", 0.7915, 0.1526, 0.7062], ["O", 0.4965, 0.1643, 0.743], ["O", 0.7464, 0.5038, 0.9386], ["O", 0.8065, 0.5361, 0.6288], ["Nb", 0.2052, 0.7809, 0.9285], ["O", 0.6841, 0.5967, 0.6908], ["O", 0.9822, 0.0498, 0.4956], ["O", 0.413, 0.6618, 0.8151], ["O", 0.2123, 0.327, 0.8256], ["O", 0.1086, 0.3058, 0.6872], ["O", 0.7888, 0.8745, 0.8558], ["O", 0.5002, 0.8099, 0.5568], ["O", 0.4696, 0.624, 0.4998], ["O", 0.5236, 0.6621, 0.8939], ["O", 0.633, 0.3995, 0.7533], ["Nb", 0.4927, 0.6531, 0.5531], ["O", 0.2518, 0.2729, 0.748], ["O", 0.8975, 0.8454, 0.9724], ["O", 0.6248, 0.1081, 0.9735], ["O", 0.0826, 0.7577, 0.8962], ["O", 0.5761, 0.6863, 0.9753], ["O", 0.9539, 0.183, 0.6475], ["O", 0.315, 0.6636, 0.9429], ["O", 0.299, 0.4302, 0.6497], ["Nb", 0.3736, 0.1835, 0.5752], ["O", 0.0095, 0.8004, 0.5288], ["Y", 0.1652, 0.1637, 0.7897], ["O", 0.9943, 0.1656, 0.7482], ["Nb", 0.9208, 0.23, 0.7022], ["Nb", 0.4945, 0.0859, 0.7956], ["O", 0.5779, 0.029, 0.4811], ["O", 0.5232, 0.2475, 0.8136], ["O", 0.3154, 0.2327, 0.8908], ["Nb", 0.6683, 0.6052, 0.6322], ["O", 0.3339, 0.2098, 0.6364], ["O", 0.7719, 0.0101, 0.6359], ["O", 0.3681, 0.8999, 0.4718], ["O", 0.8363, 0.5486, 0.762], ["O", 0.7115, 0.2359, 0.4987], ["O", 0.3421, 0.1451, 0.8141], ["O", 0.8443, 0.4381, 0.4639], ["O", 0.2648, 0.9044, 0.6795], ["O", 0.0878, 0.7597, 0.6543], ["Nb", 0.792, 0.369, 0.916], ["O", 0.415, 0.8477, 0.9835], ["Nb", 0.9156, 0.9274, 0.5372], ["O", 0.0095, 0.7981, 0.7439], ["O", 0.5508, 0.9468, 0.658], ["O", 0.8684, 0.3812, 0.7006]]}, "structure_after_r2scan": {"lattice_angstrom": [[11.782, 0.0, 0.0], [0.0, 11.782, 0.0], [0.0, 0.0, 33.033]], "sites_fractional": [["Ga", 0.9717, 0.9885, 0.4391], ["In", 0.282, 0.2872, 0.4454], ["Ga", 0.9737, 0.5076, 0.4368], ["In", 0.278, 0.7651, 0.4477], ["Ga", 0.4814, 0.9769, 0.442], ["In", 0.7684, 0.2848, 0.4426], ["Ga", 0.4908, 0.4868, 0.4618], ["In", 0.7632, 0.7595, 0.4456], ["As", 0.1107, 0.3772, 0.4034], ["As", 0.386, 0.1297, 0.4026], ["As", 0.1149, 0.8694, 0.4048], ["As", 0.3937, 0.6204, 0.4052], ["As", 0.603, 0.3778, 0.403], ["As", 0.8806, 0.1346, 0.3993], ["As", 0.6101, 0.8624, 0.401], ["As", 0.873, 0.6354, 0.3934], ["Ga", 0.0045, 0.2529, 0.3557], ["In", 0.248, 0.0014, 0.3586], ["Ga", 0.0043, 0.7532, 0.355], ["In", 0.2503, 0.5039, 0.3588], ["Ga", 0.5019, 0.2485, 0.3564], ["In", 0.7446, 0.9979, 0.3574], ["Ga", 0.4952, 0.7421, 0.356], ["In", 0.7393, 0.4926, 0.3557], ["As", 0.1151, 0.125, 0.3121], ["As", 0.385, 0.375, 0.3121], ["As", 0.1151, 0.625, 0.3121], ["As", 0.385, 0.875, 0.3121], ["As", 0.6151, 0.125, 0.3121], ["As", 0.885, 0.375, 0.3121], ["As", 0.6151, 0.625, 0.3121], ["As", 0.885, 0.875, 0.3121], ["Ga", 0.0, 0.0, 0.2675], ["In", 0.25, 0.25, 0.2675], ["Ga", 0.0, 0.5, 0.2675], ["In", 0.25, 0.75, 0.2675], ["Ga", 0.5, 0.0, 0.2675], ["In", 0.75, 0.25, 0.2675], ["Ga", 0.5, 0.5, 0.2675], ["In", 0.75, 0.75, 0.2675], ["As", 0.1151, 0.375, 0.2229], ["As", 0.385, 0.125, 0.2229], ["As", 0.1151, 0.875, 0.2229], ["As", 0.385, 0.625, 0.2229], ["As", 0.6151, 0.375, 0.2229], ["As", 0.885, 0.125, 0.2229], ["As", 0.6151, 0.875, 0.2229], ["As", 0.885, 0.625, 0.2229], ["Ga", 0.0, 0.25, 0.1783], ["In", 0.25, 0.0, 0.1783], ["Ga", 0.0, 0.75, 0.1783], ["In", 0.25, 0.5, 0.1783], ["Ga", 0.5, 0.25, 0.1783], ["In", 0.75, 0.0, 0.1783], ["Ga", 0.5, 0.75, 0.1783], ["In", 0.75, 0.5, 0.1783], ["As", 0.1151, 0.125, 0.1337], ["As", 0.385, 0.375, 0.1337], ["As", 0.1151, 0.625, 0.1337], ["As", 0.385, 0.875, 0.1337], ["As", 0.6151, 0.125, 0.1337], ["As", 0.885, 0.375, 0.1337], ["As", 0.6151, 0.625, 0.1337], ["As", 0.885, 0.875, 0.1337], ["Ga", 0.9993, 0.0057, 0.0893], ["In", 0.2456, 0.2552, 0.0856], ["Ga", 0.9953, 0.4986, 0.0869], ["In", 0.2495, 0.7475, 0.0913], ["Ga", 0.5061, 0.9956, 0.0914], ["In", 0.7549, 0.2513, 0.0848], ["Ga", 0.502, 0.4908, 0.0892], ["In", 0.7558, 0.7464, 0.0897], ["As", 0.1201, 0.3963, 0.0381], ["As", 0.3861, 0.1091, 0.0474], ["As", 0.113, 0.8756, 0.0499], ["As", 0.3794, 0.6147, 0.0484], ["As", 0.613, 0.3746, 0.0394], ["As", 0.8977, 0.1267, 0.0383], ["As", 0.6364, 0.8885, 0.0472], ["As", 0.8725, 0.6172, 0.0408], ["Ga", 0.0195, 0.2569, 0.9933], ["In", 0.2773, 0.9565, 0.0045], ["Ga", 0.9942, 0.7569, 0.0054], ["In", 0.2358, 0.5554, 0.989], ["Ga", 0.5246, 0.2034, 0.0032], ["In", 0.7806, 0.9828, 0.9922], ["Ga", 0.5027, 0.7565, 0.0187], ["In", 0.6875, 0.555, 0.9956], ["O", 0.6406, 0.0226, 0.7701], ["O", 0.9264, 0.2852, 0.9463], ["O", 0.7975, 0.2579, 0.7864], ["O", 0.1149, 0.6888, 0.9775], ["O", 0.9796, 0.0101, 0.6888], ["O", 0.2383, 0.7229, 0.5114], ["O", 0.8533, 0.3946, 0.8652], ["Nb", 0.757, 0.5022, 0.512], ["O", 0.417, 0.3538, 0.7082], ["O", 0.5323, 0.4687, 0.644], ["O", 0.8681, 0.8903, 0.4686], ["O", 0.3419, 0.83, 0.9011], ["Nb", 0.0997, 0.643, 0.5208], ["O", 0.1913, 0.9957, 0.536], ["O", 0.0096, 0.6027, 0.5688], ["O", 0.6473, 0.5695, 0.5672], ["Nb", 0.421, 0.7804, 0.7734], ["O", 0.1271, 0.0317, 0.6238], ["O", 0.811, 0.0191, 0.93], ["O", 0.954, 0.0346, 0.5653], ["O", 0.6552, 0.0647, 0.564], ["Nb", 0.8442, 0.5133, 0.7047], ["Nb", 0.6169, 0.1324, 0.5171], ["Y", 0.423, 0.8205, 0.6656], ["O", 0.7969, 0.092, 0.849], ["O", 0.6273, 0.5042, 0.8389], ["Y", 0.6452, 0.0683, 0.9092], ["O", 0.3679, 0.407, 0.4747], ["Nb", 0.1092, 0.1236, 0.5244], ["O", 0.1799, 0.4985, 0.7229], ["Nb", 0.4877, 0.5551, 0.8512], ["O", 0.5812, 0.2185, 0.6707], ["O", 0.2292, 0.4239, 0.9447], ["O", 0.0377, 0.6185, 0.4712], ["O", 0.0717, 0.4062, 0.6124], ["O", 0.4203, 0.0236, 0.5757], ["O", 0.5691, 0.8899, 0.9212], ["Y", 0.9433, 0.1292, 0.8971], ["Nb", 0.2385, 0.3644, 0.7076], ["Y", 0.1427, 0.2265, 0.6214], ["O", 0.1439, 0.1978, 0.9631], ["Nb", 0.0004, 0.9492, 0.7426], ["Y", 0.3388, 0.8859, 0.5395], ["Nb", 0.7002, 0.9182, 0.8162], ["O", 0.4702, 0.1985, 0.5222], ["O", 0.1773, 0.1887, 0.4823], ["O", 0.8668, 0.9747, 0.779], ["O", 0.4069, 0.4325, 0.8739], ["Nb", 0.9385, 0.0175, 0.6245], ["O", 0.6258, 0.4416, 0.4927], ["Nb", 0.1651, 0.8731, 0.6342], ["Nb", 0.467, 0.7779, 0.9302], ["O", 0.41, 0.4128, 0.7964], ["Nb", 0.4942, 0.3244, 0.7606], ["O", 0.8567, 0.4361, 0.5515], ["O", 0.4929, 0.7816, 0.7247], ["O", 0.4136, 0.9383, 0.7878], ["O", 0.0367, 0.2552, 0.5535], ["O", 0.1818, 0.912, 0.9547], ["Nb", 0.8755, 0.1354, 0.8026], ["Y", 0.9181, 0.8516, 0.906], ["Nb", 0.4714, 0.3041, 0.6495], ["O", 0.2895, 0.8341, 0.6031], ["O", 0.7896, 0.8647, 0.5505], ["O", 0.1273, 0.4783, 0.5257], ["O", 0.2794, 0.748, 0.7565], ["O", 0.5803, 0.013, 0.844], ["Y", 0.1564, 0.6833, 0.7107], ["O", 0.3278, 0.6487, 0.6721], ["Nb", 0.3918, 0.5548, 0.6348], ["O", 0.5026, 0.2918, 0.5933], ["O", 0.9581, 0.6074, 0.6891], ["O", 0.7688, 0.6495, 0.496], ["Y", 0.6513, 0.9054, 0.5995], ["O", 0.5173, 0.6788, 0.6285], ["Nb", 0.3573, 0.2982, 0.8423], ["O", 0.3747, 0.5782, 0.578], ["O", 0.0042, 0.175, 0.8324], ["Y", 0.9417, 0.6774, 0.6248], ["Y", 0.7642, 0.4275, 0.8064], ["Nb", 0.2743, 0.2783, 0.9442], ["O", 0.9861, 0.8632, 0.6186], ["O", 0.021, 0.9838, 0.8902], ["O", 0.615, 0.8044, 0.8], ["O", 0.7439, 0.734, 0.6255], ["O", 0.1286, 0.9895, 0.7685], ["O", 0.4011, 0.2684, 0.9755], ["Nb", 0.0171, 0.4171, 0.5621], ["Y", 0.6258, 0.0625, 0.7029], ["O", 0.7021, 0.2538, 0.9094], ["O", 0.2441, 0.2048, 0.5631], ["O", 0.7955, 0.1426, 0.7046], ["O", 0.4926, 0.1564, 0.7454], ["O", 0.7495, 0.4924, 0.942], ["O", 0.815, 0.5208, 0.6313], ["Nb", 0.1987, 0.7735, 0.9295], ["O", 0.6969, 0.5804, 0.6926], ["O", 0.9947, 0.0456, 0.4913], ["O", 0.4342, 0.653, 0.8102], ["O", 0.2118, 0.3165, 0.8311], ["O", 0.1227, 0.2742, 0.685], ["O", 0.7897, 0.8552, 0.8557], ["O", 0.5147, 0.7997, 0.5565], ["O", 0.4881, 0.6159, 0.4997], ["O", 0.5135, 0.6555, 0.893], ["O", 0.628, 0.392, 0.7565], ["Nb", 0.5097, 0.6427, 0.553], ["O", 0.2514, 0.275, 0.752], ["O", 0.8944, 0.8396, 0.9739], ["O", 0.6133, 0.1085, 0.9736], ["O", 0.0767, 0.7467, 0.8974], ["O", 0.5721, 0.68, 0.9758], ["O", 0.9585, 0.1808, 0.6393], ["O", 0.3124, 0.6591, 0.9444], ["O", 0.3107, 0.4188, 0.6478], ["Nb", 0.395, 0.1753, 0.5744], ["O", 0.0214, 0.7952, 0.5299], ["Y", 0.1626, 0.1614, 0.7931], ["O", 0.9922, 0.1624, 0.7507], ["Nb", 0.9327, 0.203, 0.698], ["Nb", 0.4923, 0.0771, 0.7982], ["O", 0.5917, 0.0232, 0.4784], ["O", 0.5182, 0.2393, 0.8165], ["O", 0.3325, 0.2245, 0.8946], ["Nb", 0.6775, 0.5939, 0.6354], ["O", 0.349, 0.1993, 0.6355], ["O", 0.789, 0.9947, 0.6333], ["O", 0.3778, 0.8963, 0.4727], ["O", 0.8493, 0.5238, 0.7591], ["O", 0.735, 0.2224, 0.4995], ["O", 0.339, 0.1353, 0.8166], ["O", 0.8545, 0.4364, 0.4673], ["O", 0.2427, 0.8778, 0.6822], ["O", 0.1129, 0.7199, 0.6469], ["Nb", 0.8059, 0.3651, 0.9171], ["O", 0.409, 0.8431, 0.9843], ["Nb", 0.9169, 0.911, 0.5266], ["O", 0.0199, 0.8004, 0.7338], ["O", 0.5581, 0.9426, 0.6569], ["O", 0.8892, 0.3583, 0.6981]]}, "definitions": "The barrier for holes is the channel's valence edge less the insulator's, and that for electrons is the insulator's conduction edge less the channel's. By our own rule, the glass's valence edge passes over one filled level for every 20 anions, which in oxides usually puts it 0.2 to 0.7 eV under the highest, and with nitrogen can put it further. Its conduction edge passes over up to as many empty levels that are spread over fewer than ten atoms.", "run_times": ["r²SCAN and HSE06 on the channel's crystal in our DFT code (8 atoms): 279 s on 16 vCPUs (AMD EPYC).", "melt, quench and vibrations of the glass with PET-MAD, 6 runs (96 atoms): 1,272 to 2,808 s each on 4 vCPUs (AMD EPYC, Intel Xeon).", "r²SCAN relaxation of the glass in our DFT code, 6 runs (96 atoms): 210 to 932 s each on 16 vCPUs (AMD EPYC, Intel Xeon).", "levels of the glass in our DFT code, once with HSE06 and twice with dielectric-dependent PBE0, 6 runs (96 atoms): 235 to 480 s each on 16 vCPUs (AMD EPYC, Intel Xeon).", "melt and quench of the insulator on the channel with PET-MAD, 10 runs (228 atoms): 1,077 to 1,398 s each on 16 vCPUs (AMD EPYC).", "r²SCAN relaxation of the stack in our DFT code, 10 runs (228 atoms): 304 to 681 s each on 16 vCPUs (AMD EPYC, Intel Xeon)."]}